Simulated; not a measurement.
{"formula": "In2HfI4Br2", "space_group": "C2/m", "property": "spin–orbit splittings at the band edges", "method": {"name": "r²SCAN with spin–orbit coupling", "program": "dft", "known_error": "In our tests on 11 semiconductors with no atom heavier than tellurium, r²SCAN's split-off energies were typically 5% under the measured ones (in Carrier and Wei, arXiv:cond-mat/0403409), while its gaps are usually too narrow, and its spin splittings have had only one test against measurement (Sakano et al., arXiv:1205.3005)."}, "notes": ["The bands, and so the gap, were made self-consistent with spin–orbit coupling, with no atom moved.", "The crystal has an inversion, which with time reversal keeps every level twofold, so no band's spins are split.", "Coordinates of k are in the reciprocal axes of the conventional cell.", "The remaining notes are on the crystal's structure and ground state.", "The gap of a halide in r²SCAN+rVV10 is typically 25 to 35% too narrow, by our tests."], "values": {"r²SCAN_gap_without_the_coupling_eV": 2.19, "r²SCAN_gap_with_the_coupling_eV": 2.12, "valence_top_at": "near k = (0, 0.79, 0)", "conduction_bottom_at": "Γ", "valence_spin_splitting_meV": 0, "valence_spin_splitting_coefficient_α_eV_Å": 0, "conduction_spin_splitting_meV": 0, "conduction_spin_splitting_coefficient_α_eV_Å": 0}, "structure": {"cell": {"a": 12.983, "b": 7.965, "c": 7.997, "beta": 127.76}, "sites": [["In", "4i", 0.2435, 0, 0.7495], ["Hf", "2a", 0, 0, 0], ["I", "8j", 0.0438, 0.2509, 0.7959], ["Br", "4i", 0.2441, 0, 0.3166]], "relaxed_in": "r²SCAN+rVV10", "starting_structure": "a calculated one from the Alexandria database"}, "ground_state": {"method": "r²SCAN+rVV10", "program": "dft", "energy_above_hull_meV_per_atom": 16, "magnetic_order": "none"}, "notes_on_the_results": {"notes": ["Without the coupling, neither edge is a threefold level that lies clear of the other bands, so no split-off energy is given."]}, "run_times": {"this_property": ["r²SCAN single point, 2 runs (9 atoms): 12 s (3×3×3 k-mesh) and 25 s (5×5×5 k-mesh) on 4 vCPUs (Intel Xeon).", "r²SCAN single point with band energies (9 atoms, 3×3×3 k-mesh, bands at 78 k-points): 13 s on 16 vCPUs (Intel Xeon).", "r²SCAN single point with band energies (9 atoms, 3×3×3 k-mesh, bands at 25 k-points): 20 s on 4 vCPUs (Intel Xeon).", "r²SCAN+SOC single point with band energies (9 atoms, 3×3×3 k-mesh, with a search for the band edges over many further k-points): 10 s on 16 vCPUs (AMD EPYC).", "Together these used 9.9 vCPU-minutes."]}}